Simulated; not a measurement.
{"formula": "LaMn3Ti4O12", "space_group": "Im-3", "property": "optical response and colour of a metal", "method": {"name": "r²SCAN+U (U = 1.7 eV on Mn and 1.4 eV on Ti)", "program": "dft", "known_error": "In our tests on 21 metals, its reflectance near 633 nm missed the measured one by 4 percentage points in the median, but by 19 to 28 in copper, TiN and AuAl₂, and in an earlier test by 38 in VN."}, "notes": ["The spectrum is that of independent particles, without local fields or spin–orbit coupling. The free electrons' damping isn't calculated, but taken as 0.1 eV. The transitions between bands are smeared by 0.1 eV, and their lifetimes, which would smooth peaks and dips, are left out.", "A reflectance is a flat surface's at normal incidence, and the colour is that of its mirror reflection in daylight. They and ε are means over polarisations. The film is free-standing and has that mean ε, and the sunlight is AM1.5G. The sphere is far smaller than the wavelength, and a value for a range is a mean over photon energy. The dip is the lowest clear local minimum from 390 to 750 nm, and its place is only rough.", "These are the figures of the magnetic order that is given, and can change much with that order. The plasma energy and colour can be far off if the moments are false. r²SCAN+U misplaces the f levels of La, so the transitions from or to them are unreliable.", "The lowest plasmon is taken as the first energy at which ε₁ rises through zero with an ε₂ under 2, or under 5 if that zero is sharp. The strongest peak of energy loss can lie far higher.", "The remaining notes are on the crystal's structure and ground state.", "r²SCAN+U can choose the wrong magnetic order, or give one to a crystal that really has none."], "caution": "The crystal's structure or ground state is in some doubt; see the notes after the results.", "structure": {"cell": {"a": 7.589}, "sites": [["La", "2a", 0, 0, 0], ["Mn", "6b", 0, 0.5, 0.5], ["Ti", "8c", 0.25, 0.25, 0.25], ["O", "24g", 0, 0.1896, 0.2951]], "relaxed_in": "r²SCAN+U (U = 1.7 eV on Mn and 1.4 eV on Ti)", "starting_structure": "a calculated one from the Materials Project"}, "values": {"unscreened_plasma_energy_of_free_electrons_eV": 1.61, "lowest_plasmon_eV": 0.92, "interband_onset_eV": null, "width_of_clear_window_above_plasmon_eV": 0.85, "reflectance_percent": {"450 nm": 17, "550 nm": 19, "633 nm": 18, "650 nm": 18}, "permittivity_at_633_nm": {"ε1": 5.9, "ε2": 1.4}, "dip_in_reflectance": {"wavelength_nm": 390, "reflectance_percent": 14}, "interband_ε2": {"0.5 eV": 6.8, "0.75 eV": 3.8, "1 eV": 0.59, "1.25 eV": 0.19, "1.5 eV": 0.08, "2 eV": 1.4, "3 eV": 1.8, "5 eV": 5.9}, "colour_CIELAB": {"L*": 50, "a*": -1, "b*": 3, "C*": 3}, "sunlight_absorbed_by_an_opaque_piece_percent": 81, "daylight_through_a_10_nm_film_percent": 77, "absorption_of_a_small_sphere_in_water_um2_per_um3": {"400 to 700 nm": 6.0, "700 to 1350 nm": 1.7}, "mean_interband_ε2_from_800_to_2500_nm": 2.5}, "ground_state": {"method": "r²SCAN+U", "program": "dft", "energy_above_hull_meV_per_atom": 31, "magnetic_order": "ferromagnetic", "kind_of_order_is_decided_in_this_method": false}, "notes_on_the_results": {"notes": ["The mean ε₁ first rises through zero at 0.46 eV, but with an ε₂ of 7.1 that is too damped to count as a plasmon. The lowest zero that is sharp, or has little loss, is the plasmon at 0.92 eV.", "Up to 8 eV, the mean ε₂ of the transitions between bands has local peaks of 11 at 0.6 eV, 2.4 at 2.4 eV, 5.9 at 5.1 eV and 5.9 at 6.8 eV. It is already over 1 at 0.3 eV, the lowest energy that is looked at, so no onset is given. But it falls under 1 higher up. Counting only energies below 5 eV, it stays there longest from 0.91 eV, and that stretch ends at 1.77 eV. It stays under 1 from the plasmon up to 1.77 eV, which is a clear window of 0.85 eV.", "Between 0.5 and 5 eV, a small sphere of it in water absorbs with its most prominent peak at 0.80 eV, where its cross-section for each volume is 28 μm² per μm³ and ε is −2.6 + 2.8i. The sphere's plasmon needs ε₁ near −3.5 and a small ε₂.", "The remaining notes are on the crystal's structure and ground state.", "The lowest calculated mixture of competing phases rests on the fitted energy of Mn, with which that metal's compounds are usually off by 0.1 eV for each of its atoms, and seldom by over 0.3. Alloys and other metal-rich compounds of Mn are left out in r²SCAN+U, and one of them might lower the mixture.", "The magnetic order is undecided, since the lowest states are too close to rank with confidence.", "The ground state's Fermi level lies about 0.8 eV above a gap of about 0.8 eV, with 1 electron between them for every 20 atoms.", "The crystal comes out as a metal with its U, which suits insulators: a U favours moments, and an order of charges or orbitals that would open a gap can be missed."]}, "run_times": {"this_property": ["r²SCAN+U single point with independent-particle optics (20 atoms, 8×8×8 k-mesh, 217 bands, k·p interpolation between the k-points, spin-polarised): 76 s on 16 vCPUs (AMD EPYC)."]}}